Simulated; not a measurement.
{"formula": "IBrCl", "space_group": "P1", "property": "effective masses", "method": {"name": "r²SCAN+rVV10 without spin–orbit coupling or phonons, as the bare bands' conductivity masses, averaged over each edge's carriers at 300 K", "program": "The DFT code and BoltzTraP2 26.3.1"}, "notes": ["A carrier's mass is the harmonic mean over directions.", "The distance to the next band is the least at one k-point, among the states within 0.1 eV of the edge.", "Spin–orbit coupling on its heavy atoms can change the masses markedly.", "Coordinates of k are in the reciprocal axes of the conventional cell.", "The remaining notes are on the crystal's structure and ground state.", "The gap of a halide in r²SCAN+rVV10 is typically 25 to 35% too narrow, by our tests.", "With spin–orbit coupling a gap in r²SCAN+rVV10 is usually too narrow, so it needn't be nearer the real one than the gap without."], "caution": "Some of these results are doubtful; see the notes after them.", "structure": {"cell": {"a": 4.244, "b": 7.109, "c": 7.765, "alpha": 77.76, "beta": 91.34, "gamma": 72.55}, "sites": [["I", "1a", 0, 0, 0], ["I", "1a", 0.148, 0.6915, 0.5378], ["Br", "1a", 0.0715, 0.3097, 0.7759], ["Br", "1a", 0.9341, 0.608, 0.2553], ["Cl", "1a", 0.4046, 0.7485, 0.834], ["Cl", "1a", 0.6584, 0.2021, 0.1801]], "relaxed_in": "r²SCAN+rVV10", "starting_structure": "a calculated one from the Open Quantum Materials Database"}, "values": {"electron_mass_mₑ": 7.6, "electron_masses_by_direction_mₑ": {"at 6° from [01−1]": 4.2, "at 19° from [111]": 9.7, "at 32° from [1−10]": 19}, "electron_density_of_states_mass_mₑ": 12, "effective_density_of_conduction_states_at_300_K_per_cm3": 9.9e+20, "conduction_bottom_at": "zone-boundary point k = (0.5, 0, 0)", "distance_to_the_next_conduction_band_eV": 0.17, "hole_mass_mₑ": 0.83, "hole_masses_by_direction_mₑ": {"at 6° from [01−1]": 0.31, "at 6° from [111]": 2.7, "at 16° from the normal to the bc plane": 18}, "hole_density_of_states_mass_mₑ": 2.3, "effective_density_of_valence_states_at_300_K_per_cm3": 8.5e+19, "valence_top_at": "zone-boundary point k = (0.5, 0.5, 0.5)", "distance_to_the_next_valence_band_eV": 0.13}, "ground_state": {"method": "r²SCAN+rVV10", "program": "dft", "energy_above_hull_meV_per_atom": 15, "magnetic_order": "none"}, "notes_on_the_results": {"notes": ["The remaining notes are on the crystal's structure and ground state.", "The crystal's relaxation moved far from the starting structure."], "on_the_method": {"known_error": "We have no test on bands as narrow as its electrons', whose masses depend strongly on the functional, and whose real carriers often hop as small polarons, while in our tests the holes' masses of nine semiconductors were 13% off HSE06's."}}, "run_times": {"this_property": ["r²SCAN+rVV10 single point with band energies, 5 runs (6 atoms, 48 k-points): from 6 s (bands at 272 k-points) to 15 s (bands at 320 k-points) on 16 vCPUs, summing to 51 s.", "r²SCAN+rVV10 single point with band energies (6 atoms, 48 k-points, bands at 1 k-point): 13 s on 4 vCPUs (Intel Xeon).", "BoltzTraP2, band interpolation and Boltzmann transport (6 atoms, 4 bands, 677 irreducible k-points): 10 s on 4 vCPUs (AMD EPYC).", "Together these used 15 vCPU-minutes."]}}